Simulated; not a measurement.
{"formula": "Sn5O6", "space_group": "P2_1/c", "property": "lattice thermal conductivity", "of": {"temperature_K": 300}, "method": {"name": "the phonons' Boltzmann equation with three-phonon, four-phonon and isotope scattering, and wave-like tunnelling between branches, on forces from r²SCAN+rVV10", "program": "The DFT code, phono3py 4.13 and FourPhonon 1.3, with our own scripts for the force constants", "known_error": "In our test of r²SCAN+rVV10 near 300 K on 14 crystals of layers or chains, and none of molecules, it was typically a factor of 1.4 from the measured value, and mostly too high."}, "notes": ["The conductivity is a mean over directions, for the perfect lattice as it is at 0 K, whether or not that survives to this temperature.", "The force constants were fitted to the forces in 70 randomly displaced supercells, with Born charges found by perturbation theory with r²SCAN.", "Across weak bonds the value is the least sure: in three layered crystals, other random supercells moved it by 11 to 24%, and the ratio of the best direction to the worst by up to 37%.", "The strongest bonds set the cubic forces' share, which says little of a loosely held atom.", "The carriers' medians are weighted by the heat that each mode carries, and that of the free path needn't be the product of the other two. These medians follow whichever modes still carry the heat, so more scattering can raise them.", "The carriers' speed along a direction is only its part that way, and the figures that name no direction are of the mean.", "Branches are counted from the lowest at each wavevector.", "The phonons' mesh has 297 wavevectors, and a listed mode's share of the heat is that of all its equivalent wavevectors together. The modes nearest Γ also stand for the longer waves that the mesh misses, so their shares, and those of the lowest frequencies, depend on the mesh.", "Tunnelling between branches is in the conductivity, and is left out of the shares of the heat and of the medians.", "The grains' walls are taken to scatter every phonon. The values by axis within one grain have the bulk crystal's tunnelling.", "An element's sites are numbered in the order in which the structure lists them.", "Wavevectors q are in the reciprocal axes of the conventional cell.", "The values leave out spin–orbit coupling.", "The remaining notes are on the crystal's structure and ground state.", "The gap in r²SCAN+rVV10 is typically 20 to 30% too narrow, by our tests."], "structure": {"cell": {"a": 13.536, "b": 4.845, "c": 5.771, "beta": 91.93}, "sites": [["Sn", "2a", 0, 0, 0], ["Sn", "4e", 0.1954, 0.0015, 0.345], ["Sn", "4e", 0.4009, -0.0014, 0.8217], ["O", "4e", 0.0578, 0.1981, 0.2908], ["O", "4e", 0.1386, 0.6808, 0.5363], ["O", "4e", 0.4573, 0.1853, 0.1266]], "relaxed_in": "r²SCAN+rVV10", "starting_structure": "a calculated one from the Materials Project"}, "values": {"conductivity_W_per_m_K": 4.2, "conductivity_by_axis_W_per_m_K": {"a": 1.5, "b": 4.8, "c": 6.3}, "isotopically_pure_conductivity_W_per_m_K": 4.3, "conductivity_in_100_nm_grains_W_per_m_K": 2.7, "conductivity_by_axis_within_one_100_nm_grain_W_per_m_K": {"a": 0.77, "b": 3.2, "c": 4.2}, "frequency_below_which_heat_is_carried_in_100_nm_grains_cm-1": {"50%": 54, "90%": 189}, "percent_of_heat_by_the_lowest_three_branches_in_100_nm_grains": 37, "lattice_thermal_diffusivity_mm2_per_s": 2.1, "isochoric_heat_capacity_MJ_per_m3_K": 1.96, "heat_carriers": {"median_free_path_nm": 44, "median_speed_km_per_s": 1.9, "median_lifetime_ps": 20, "percent_of_heat_capacity_that_carries_half_the_heat": 1.0}, "heat_carriers_along_the_best_direction": {"median_speed_km_per_s": 1.6, "median_lifetime_ps": 18, "percent_of_heat_capacity_that_carries_half_the_heat": 0.8}, "heat_carriers_along_the_worst_direction": {"median_speed_km_per_s": 1.4, "median_lifetime_ps": 61, "percent_of_heat_capacity_that_carries_half_the_heat": 0.11}, "frequency_below_which_heat_is_carried_cm-1": {"50%": 41, "90%": 151}, "percent_of_heat_by_frequency_cm-1": {"0 to 25": 30, "25 to 50": 29, "50 to 75": 20, "75 to 100": 4, "100 to 125": 2, "125 to 150": 4, "150 to 175": 3, "175 to 200": 2, "200 to 225": 1, "over 225": 5}, "percent_of_heat_by_branch": {"1": 20, "2": 16, "3": 16, "4": 11, "5": 7, "6": 8, "7 to 66": 22}, "modes_that_carry_the_most_heat": [{"branch": 2, "at": "q = (1/3, 1/11, 0)", "equivalent_wavevectors": 4, "frequency_cm-1": 23, "speed_km_per_s": 2.7, "lifetime_ps": 63, "percent_of_heat": 3.1}, {"branch": 3, "at": "q = (0, 1/11, 0)", "equivalent_wavevectors": 2, "frequency_cm-1": 21, "speed_km_per_s": 3.3, "lifetime_ps": 94, "percent_of_heat": 3.0}, {"branch": 3, "at": "q = (0, 0, 1/9)", "equivalent_wavevectors": 2, "frequency_cm-1": 28, "speed_km_per_s": 4.0, "lifetime_ps": 55, "percent_of_heat": 2.7}, {"branch": 1, "at": "q = (0, 0, 1/9)", "equivalent_wavevectors": 2, "frequency_cm-1": 12, "speed_km_per_s": 2.0, "lifetime_ps": 160, "percent_of_heat": 2.1}, {"branch": 2, "at": "q = (0, 0, 1/9)", "equivalent_wavevectors": 2, "frequency_cm-1": 18, "speed_km_per_s": 2.7, "lifetime_ps": 93, "percent_of_heat": 2.0}, {"branch": 1, "at": "q = (0, 1/11, 1/9)", "equivalent_wavevectors": 4, "frequency_cm-1": 16, "speed_km_per_s": 1.9, "lifetime_ps": 96, "percent_of_heat": 1.9}, {"branch": 2, "at": "q = (0, 1/11, 1/9)", "equivalent_wavevectors": 4, "frequency_cm-1": 21, "speed_km_per_s": 2.3, "lifetime_ps": 64, "percent_of_heat": 1.9}, {"branch": 3, "at": "q = (1/3, 0, 0)", "equivalent_wavevectors": 2, "frequency_cm-1": 20, "speed_km_per_s": 2.4, "lifetime_ps": 72, "percent_of_heat": 1.8}], "heat_capacity_weighted_anharmonic_linewidth_percent_of_frequency": 1.5, "cubic_forces_at_classical_thermal_displacements_percent_of_harmonic": 16, "four_phonon_percent_of_heat_carrying_phonons_scattering": 9, "tunnelling_percent_of_conductivity": 5}, "ground_state": {"method": "r²SCAN+rVV10", "program": "dft", "energy_above_hull_meV_per_atom": 38, "magnetic_order": "none"}, "notes_on_the_results": {"notes": ["The conductivity would be 11% higher without four-phonon scattering, and 3% lower in the relaxation-time approximation.", "Our own correction for the longest sound waves, which phono3py's mesh samples poorly, gives 13% of the conductivity.", "Tunnelling isn't calculated again for the mean values without four-phonon scattering, with one isotope of each element and in grains, but is held at 0.19 W/(m K).", "By the fitted force constants, the lowest optical mode at Γ is 33 cm⁻¹, moving the atoms mostly along c, with 87% of its kinetic energy on Sn (54% on Sn3 and 21% on Sn2) and 13% on O; and the lowest mode of the waves that double the cell, at q = (1/2, 0, 0), is 19 cm⁻¹, moving the atoms mostly along c, with 84% of its kinetic energy on Sn (55% on Sn2 and 29% on Sn1) and 16% on O. Under 40 cm⁻¹ the fit can be off by tens of cm⁻¹, and can hide a weak instability.", "A separate calculation of its harmonic spectrum, by frozen waves, found no imaginary mode at its own wavevectors."]}, "run_times": {"this_property": ["Drawing of randomly displaced supercells: 2 s on 4 vCPUs (AMD EPYC).", "r²SCAN+rVV10 single point, 74 runs: from 17 s (66 atoms, 8 k-points) to 94 s (110 atoms, 2×2×2 k-mesh) on 16 vCPUs (AMD EPYC), summing to 44 min.", "r²SCAN DFPT permittivity and Born charges with their ground state (22 atoms, 40 k-points, further k-points of its own for the field's response): 54 s on 16 vCPUs (AMD EPYC).", "phono3py and FourPhonon, phonon Boltzmann transport with three-phonon scattering and randomly sampled four-phonon processes, after a fit of force constants to given forces (22 atoms, 297 three-phonon q-points): 5.5 min on 16 vCPUs (AMD EPYC).", "Together these used 13 vCPU-hours."]}}